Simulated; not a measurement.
{"formula": "LaNiGeSi", "space_group": "Cmcm", "property": "electric field gradients and quadrupole couplings", "method": {"name": "r²SCAN", "program": "our DFT code", "known_error": "In our tests on 74 crystals, 83 quadrupole couplings of various elements lay typically 10% from the measured ones, and within 25% four times in five, though small ones can be far off."}, "notes": ["The gradients are for atoms at rest. Vzz is the tensor's principal value of largest size. A coupling is the size of eQVzz/h, for the isotope's tabulated quadrupole moment Q (Stone, IAEA, INDC(NDS)-0833, 2021).", "The gradient at Ni is less sure than the known error says. In our repeats of gradients over 0.3 × 10²¹ V/m² that passed our other checks, our DFT code's and VASP's sizes differed by over a quarter at 17 of 48 sites of Ni and 12 of 44 of Ir, against 4% of all others."], "caution": "Some of these results are doubtful; see the notes after them.", "values": {"sites": {"La": {"Vzz_1e21_V_per_m2": -4.0, "asymmetry": 0.67, "Vzz_axis": "along c", "isotope": "139La", "quadrupole_coupling_size_MHz": 19.9, "highest_NQR_line_MHz": 4.07}, "Ni": {"Vzz_1e21_V_per_m2": 1.16, "asymmetry": 0.19, "isotope": "61Ni", "quadrupole_coupling_size_MHz": 4.53, "highest_NQR_line_MHz": 2.28}, "Ge": {"Vzz_1e21_V_per_m2": 7.93, "asymmetry": 0.86, "isotope": "73Ge", "quadrupole_coupling_size_MHz": 37.6, "highest_NQR_line_MHz": 5.87}, "Si": {"Vzz_1e21_V_per_m2": -4.06, "asymmetry": 0.29}}}, "structure": {"cell": {"a": 4.23, "b": 16.888, "c": 4.16}, "sites": [["La", "4c", 0, 0.1098, 0.25], ["Ni", "4c", 0, 0.3137, 0.25], ["Ge", "4c", 0, 0.4561, 0.25], ["Si", "4c", 0, 0.7498, 0.25]], "relaxed_in": "r²SCAN", "starting_structure": "a guess, made by putting other elements into another crystal's structure, and relaxing or resizing it with learned potentials"}, "ground_state": {"method": "r²SCAN", "program": "our DFT code", "energy_above_hull_meV_per_atom": 0, "magnetic_order": "none"}, "notes_on_the_results": {"notes": ["At Ni, Ge and Si, a coarser mesh of k-points may change the gradient by up to a quarter, or by 0.04 × 10²¹ V/m² where it is small.", "Where the asymmetry is near 1, Vzz's sign and axis say little."]}, "run_times": {"this_property": ["Our DFT code, r²SCAN single point with electric field gradients, 2 runs (8 atoms): 15 s (1,200 k-points) and 19 s (2,700 k-points) on 16 vCPUs (AMD EPYC)."]}}